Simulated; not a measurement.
{"formula": "Ba2NiTaO6", "space_group": "Fm-3m", "property": "electric field gradients and quadrupole couplings", "method": {"name": "r²SCAN+U (U = 2.4 eV on Ni)", "program": "dft", "known_error": "In our tests on 74 crystals, none a known magnet or with a U, 83 quadrupole couplings lay typically 10% from the measured ones, but small ones can be far off, and in four salts with nearly degenerate d orbitals Fe's Mössbauer splittings were mostly 1.6 to 3 times too large."}, "notes": ["The gradients are for atoms at rest. Vzz is the tensor's principal value of largest size. A coupling is the size of eQVzz/h, for the isotope's tabulated quadrupole moment Q (Stone, IAEA, INDC(NDS)-0833, 2021).", "Spin–orbit coupling is left out, which can move the gradients at and beside Ta. In our tests it moved some heavy elements' by next to nothing, and Bi's in Bi₂Se₃ by over half.", "The gradients are those of the magnetic state, whose order, uneven filling of the orbitals or slight distortion can give a site a gradient or an asymmetry that the structure's symmetry forbids. Where it makes a site's atoms differ, the largest is given. An NQR line leaves out the hyperfine field of that order, which would split it.", "The remaining notes are on the crystal's structure and ground state.", "r²SCAN+U can choose the wrong magnetic order, or give one to a crystal that really has none."], "caution": "The crystal's structure or ground state is in some doubt; see the notes after the results.", "structure": {"cell": {"a": 8.065}, "sites": [["Ba", "8c", 0.25, 0.25, 0.25], ["Ni", "4a", 0, 0, 0], ["Ta", "4b", 0.5, 0.5, 0.5], ["O", "24e", 0.2534, 0, 0]], "relaxed_in": "r²SCAN+U (U = 2.4 eV on Ni)", "starting_structure": "a calculated one from the Alexandria database"}, "values": {"sites": {"Ba": {"Vzz_1e21_V_per_m2": 0.0}, "Ni": {"Vzz_1e21_V_per_m2": 0.0}, "Ta": {"Vzz_1e21_V_per_m2": 0.0}, "O": {"Vzz_1e21_V_per_m2": 7.63, "asymmetry": 0.0, "Vzz_axis": "along ⟨100⟩ (along its bonds to Ni and Ta)", "isotope": "17O", "quadrupole_coupling_size_MHz": 4.72, "highest_NQR_line_MHz": 1.42}}}, "ground_state": {"method": "r²SCAN+U", "program": "dft", "energy_above_hull_meV_per_atom": 68, "magnetic_order": "ferromagnetic"}, "notes_on_the_results": {"notes": ["Among the atoms of O, Vzz lies along 3 different directions.", "By Löwdin's projections, O's p orbital along the axis of Vzz holds 1.55 electrons, and the two across it 1.70 each on average. These counts move charge from anions to cations, so they compare only between sites with like neighbours, and to about 0.03 electron. In our tests an imbalance of under 0.2 electron followed the gradient poorly.", "The remaining notes are on the crystal's structure and ground state.", "The electrons with a U may settle in several states, and this is the lowest that a search found in this cell.", "The crystal comes out as a metal with its U, which suits insulators: a U favours moments, and an order of charges or orbitals that would open a gap can be missed."]}, "run_times": {"this_property": ["r²SCAN+U single point with electric field gradients (10 atoms, 15×15×15 k-mesh, spin-polarised): 28 s on 16 vCPUs (Intel Xeon).", "r²SCAN+U single point with electric field gradients (10 atoms, 11×11×11 k-mesh, spin-polarised): 63 s on 4 vCPUs (Intel Xeon).", "r²SCAN+U single point (10 atoms, 9×9×9 k-mesh, spin-polarised): 53 s on 4 vCPUs (Intel Xeon).", "Together these used 15 vCPU-minutes."]}}